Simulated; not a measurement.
{"formula": "C12H20Ge2O2", "space_group": "P2_1/c", "property": "band gap", "method": {"name": "HSE06, without phonons or spin–orbit coupling, but for the values that name the coupling", "program": "dft", "known_error": ""}, "notes": ["Coordinates of k are in the reciprocal axes of the conventional cell."], "values": {"band_gap_eV": 2.64, "gap_type": "indirect", "valence_top_at": "zone-boundary point k = (0.5, 0, 0)", "conduction_bottom_at": "Γ", "least_direct_gap_eV": 2.71, "least_direct_gap_at": "zone-boundary point k = (0.5, 0, 0)", "band_gap_with_spin_orbit_eV": 2.64}, "structure": {"cell": {"a": 6.681, "b": 10.928, "c": 11.616, "beta": 121.83}, "sites": [["Ge", "4e", 0.1787, 0.2185, 0.2466], ["H", "4e", -0.0187, 0.7271, 0.605], ["H", "4e", 0.032, 0.0955, 0.5914], ["H", "4e", 0.1066, 0.6347, 0.1912], ["H", "4e", 0.2136, 0.7247, 0.7773], ["H", "4e", 0.2776, 0.5647, 0.4276], ["H", "4e", 0.2877, 0.0586, 0.7504], ["H", "4e", 0.3151, 0.1409, 0.6278], ["H", "4e", 0.479, 0.0726, 0.4246], ["H", "4e", 0.38, 0.6823, 0.1214], ["H", "4e", 0.521, 0.2242, 0.4887], ["C", "4e", 0.0659, 0.0925, 0.105], ["C", "4e", 0.0554, 0.7267, 0.2022], ["C", "4e", 0.1489, 0.5408, 0.4542], ["C", "4e", 0.2056, 0.1277, 0.6708], ["C", "4e", 0.2253, 0.0545, 0.0591], ["C", "4e", 0.4826, 0.1689, 0.4012], ["O", "4e", 0.4183, 0.1043, 0.106]], "relaxed_in": "r²SCAN+rVV10", "starting_structure": "a measured one from the Crystallography Open Database"}, "ground_state": {"method": "r²SCAN+rVV10", "program": "dft", "energy_above_hull_meV_per_atom": 193, "band_gap_eV": 1.44, "magnetic_order": "none"}, "notes_on_the_results": {"notes": ["Spin–orbit coupling doesn't change the gap in r²SCAN on this structure, and so is taken not to change HSE06's."]}, "run_times": {"this_property": ["HSE06 single point with band energies (72 atoms, 20 k-points, bands at 6 k-points): 60 s on 32 vCPUs (Intel Xeon).", "r²SCAN single point, 2 runs (72 atoms): 9 s (16 k-points) and 13 s (60 k-points) on 16 vCPUs.", "r²SCAN single point with band energies, 2 runs (72 atoms, 16 k-points): 13 s (bands at 10 k-points) and 19 s (bands at 51 k-points) on 16 vCPUs.", "r²SCAN+SOC single point with band energies (72 atoms, 16 k-points, with a search for the band edges over many further k-points): 28 s on 16 vCPUs (AMD EPYC).", "Together these used 54 vCPU-minutes.", "Of these, the runs added for a study of the band edges with spin–orbit coupling (methods run: r²SCAN, r²SCAN+SOC) used 22 vCPU-minutes.", "A calculation may also rest on runs that weren't added for it."]}}